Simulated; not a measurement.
{"formula": "CsTl2NbF8", "space_group": "P2/m", "property": "spin–orbit splittings at the band edges", "method": {"name": "r²SCAN with spin–orbit coupling", "program": "dft", "known_error": "In our tests on 11 semiconductors with no atom heavier than tellurium, r²SCAN's split-off energies were typically 5% under the measured ones (in Carrier and Wei, arXiv:cond-mat/0403409), while its gaps are usually too narrow, and its spin splittings have had only one test against measurement (Sakano et al., arXiv:1205.3005)."}, "notes": ["The bands, and so the gap, were made self-consistent with spin–orbit coupling, with no atom moved.", "The crystal has an inversion, which with time reversal keeps every level twofold, so no band's spins are split.", "Coordinates of k are in the reciprocal axes of the conventional cell.", "The remaining notes are on the crystal's structure and ground state.", "The gap of a halide in r²SCAN is typically 25 to 35% too narrow, by our tests."], "caution": "Some of these results are doubtful; see the notes after them.", "structure": {"cell": {"a": 4.873, "b": 8.423, "c": 6.614, "beta": 94.45}, "sites": [["Cs", "1a", 0, 0, 0], ["Tl", "2l", 0.5, 0.2313, 0.5], ["Nb", "1b", 0, 0.5, 0], ["F", "2m", 0.4858, 0, 0.7201], ["F", "2n", 0.3398, 0.5, 0.1598], ["F", "4o", 0.1221, 0.3367, 0.8268]], "relaxed_in": "r²SCAN", "starting_structure": "a calculated one from the Alexandria database"}, "values": {"r²SCAN_gap_without_the_coupling_eV": 2.99, "r²SCAN_gap_with_the_coupling_eV": 3.01, "valence_top_at": "zone-boundary point k = (0.5, 0, −0.5)", "conduction_bottom_at": "zone-boundary point k = (0.5, 0, 0)", "valence_spin_splitting_meV": 0, "valence_spin_splitting_coefficient_α_eV_Å": 0, "conduction_spin_splitting_meV": 0, "conduction_spin_splitting_coefficient_α_eV_Å": 0}, "ground_state": {"method": "r²SCAN", "program": "dft", "energy_above_hull_meV_per_atom": 80, "magnetic_order": "none"}, "notes_on_the_results": {"notes": ["Without the coupling, the conduction edge at the zone-boundary point k = (0.5, 0, 0) has three levels within 191 meV. With it, the second pair of levels there lies 76 meV higher than the first, and the third 238 meV higher. The closest fit to one threefold level has a split-off energy of 134 meV, with the reverse of the coupling's sign in p orbitals. That doesn't count as a value, since unrelated levels can fit an energy so far under their spread by chance.", "Without the coupling, the valence edge isn't a threefold level that lies clear of the other bands, so it gets no split-off energy."]}, "run_times": {"this_property": ["r²SCAN+SOC single point with band energies (12 atoms, 36 k-points, with a search for the band edges over many further k-points): 6 s on 16 vCPUs (AMD EPYC)."]}}